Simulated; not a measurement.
{"formula": "SrAgGa4", "space_group": "Cmcm", "property": "plasma frequency and Fermi velocity", "method": {"name": "r²SCAN", "program": "The DFT code and BoltzTraP2 26.3.1", "known_error": "In our tests on 28 metals, its plasma frequencies missed the measured ones by 13% in the median and were mostly too high, most of all in the magnets Fe and FeSn, at 1.7 and 2.6 times the measured."}, "notes": ["BoltzTraP2 interpolated the bands from 2746 irreducible k-points. The sums over the Fermi surface are at 300 K, without spin–orbit coupling. The plasma frequency is Drude's, unscreened. All electrons are taken to have one mean free path λ, which isn't calculated. Correlations that make electrons heavier are left out."], "values": {"plasma_frequency_eV": 4.51, "rms_fermi_velocity_1e5_m_per_s": 7.61, "resistivity_times_mean_free_path_1e-16_ohm_m2": 19.9, "lowest_plasma_frequency_eV": 3.95, "highest_plasma_frequency_eV": 5.4, "resistivity_times_mean_free_path_along_best_axis_1e-16_ohm_m2": 14.6, "resistivity_times_mean_free_path_along_worst_axis_1e-16_ohm_m2": 24.6}, "structure": {"cell": {"a": 4.442, "b": 16.097, "c": 6.908}, "sites": [["Sr", "4c", 0, 0.3766, 0.25], ["Ag", "4c", 0, 0.7258, 0.25], ["Ga", "4a", 0, 0, 0], ["Ga", "4c", 0, 0.5645, 0.25], ["Ga", "8f", 0, 0.1702, 0.0593]], "relaxed_in": "r²SCAN", "starting_structure": "a calculated one from the Alexandria database"}, "ground_state": {"method": "r²SCAN", "program": "dft", "energy_above_hull_meV_per_atom": 147, "magnetic_order": "none"}, "notes_on_the_results": {"notes": ["The plasma frequency is 5.40 eV along a, 4.02 along b and 3.95 along c, with a root mean square of 4.51. On their own k-mesh, these sums have 0.28 states per eV and atom at the Fermi level.", "The resistivity times λ is 14.6 × 10⁻¹⁶ Ω m² along a, 23.9 along b and 24.6 along c, with a harmonic mean of 19.9."]}, "run_times": {"this_property": ["r²SCAN single point with band energies, 10 runs (12 atoms, 200 k-points): from 10 s (bands at 80 k-points) to 69 s (bands at 1,373 k-points) on 16 vCPUs (Intel Xeon), summing to 5.1 min.", "BoltzTraP2, band interpolation and Boltzmann transport, 5 runs (12 atoms): from 5 s (5 bands, 80 irreducible k-points) to 53 s (6 bands, 2,746 irreducible k-points) on 4 vCPUs, summing to 85 s.", "Together these used 87 vCPU-minutes."]}}